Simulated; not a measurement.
{"formula": "Ca2InBi4", "space_group": "I4/mmm", "property": "electric field gradients and quadrupole couplings", "method": {"name": "r²SCAN+rVV10", "program": "dft", "known_error": "In our tests on 74 crystals, 83 quadrupole couplings of various elements lay typically 10% from the measured ones, and within 25% four times in five, though small ones can be far off."}, "notes": ["The gradients are for atoms at rest. Vzz is the tensor's principal value of largest size. A coupling is the size of eQVzz/h, for the isotope's tabulated quadrupole moment Q (Stone, IAEA, INDC(NDS)-0833, 2021, and for Bi arXiv:2503.19488). The gradients are calculated with harder PAW data than usual, which can change the gradients at elements other than Bi by about a tenth.", "Spin–orbit coupling is left out, which can move the gradients at and beside In and Bi. In our tests it moved some heavy elements' by next to nothing, and Bi's in Bi₂Se₃ by over half."], "caution": "Some of these results are doubtful; see the notes after them.", "structure": {"cell": {"a": 6.779, "c": 9.62}, "sites": [["Ca", "4c", 0, 0.5, 0], ["In", "2a", 0, 0, 0], ["Bi", "8f", 0.25, 0.25, 0.25]], "relaxed_in": "r²SCAN+rVV10", "starting_structure": "a calculated one from the Alexandria database"}, "values": {"sites": {"Ca": {"Vzz_1e21_V_per_m2": -0.79, "asymmetry": 0.97, "isotope": "43Ca", "quadrupole_coupling_size_MHz": 0.781, "highest_NQR_line_MHz": 0.15}, "In": {"Vzz_1e21_V_per_m2": 4.08, "asymmetry": 0.0, "isotope": "115In", "quadrupole_coupling_size_MHz": 76.2, "highest_NQR_line_MHz": 12.7}, "Bi": {"Vzz_1e21_V_per_m2": -66.9, "asymmetry": 0.77, "Vzz_axis": "at 84° to its shortest bond (to Bi)", "isotope": "209Bi", "quadrupole_coupling_size_MHz": 683, "highest_NQR_line_MHz": 108}}}, "ground_state": {"method": "r²SCAN+rVV10", "program": "dft", "energy_above_hull_meV_per_atom": 83, "magnetic_order": "none"}, "notes_on_the_results": {"notes": ["By Löwdin's projections, Bi's p orbital along the axis of Vzz holds 1.35 electrons, and the two across it 1.03 each on average. These counts move charge from anions to cations, so they compare only between sites with like neighbours, and to about 0.03 electron. In our tests such counts followed large changes of a gradient, but not always those of about 10%.", "At Ca and In, a coarser mesh of k-points may change the gradient by up to a quarter, or by 0.04 × 10²¹ V/m² where it is small.", "Where the asymmetry is near 1, Vzz's sign and axis say little.", "The remaining notes are on the crystal's structure and ground state.", "The crystal's relaxation began in space group Fmmm with 7 atoms in the primitive cell, and ended within 0.03 Å of the higher symmetry of space group I4/mmm."]}, "run_times": {"this_property": ["r²SCAN+rVV10 single point with electric field gradients, 2 runs (7 atoms, 800 eV cutoff): 31 s (10×10×10 k-mesh) and 50 s (12×12×12 k-mesh) on 16 vCPUs (AMD EPYC).", "r²SCAN+rVV10 single point (7 atoms, 432 k-points): 29 s on 4 vCPUs (AMD EPYC).", "Together these used 24 vCPU-minutes."]}}